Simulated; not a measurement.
{"formula": "LaZn9Al2", "space_group": "I4_1/amd", "property": "optical response and colour of a metal", "method": {"name": "r²SCAN", "program": "dft", "known_error": "In our tests on 21 metals, its reflectance near 633 nm missed the measured one by 4 percentage points in the median, but by 19 to 28 in copper, TiN and AuAl₂, and in an earlier test by 38 in VN."}, "notes": ["The spectrum is that of independent particles, without local fields or spin–orbit coupling. The free electrons' damping isn't calculated, but taken as 0.1 eV. The transitions between bands are smeared by 0.1 eV, and their lifetimes, which would smooth peaks and dips, are left out.", "A reflectance is a flat surface's at normal incidence, and the colour is that of its mirror reflection in daylight. They and ε are means over polarisations. The film is free-standing and has that mean ε, and the sunlight is AM1.5G. The sphere is far smaller than the wavelength, and a value for a range is a mean over photon energy.", "r²SCAN misplaces the f levels of La, so the transitions from or to them are unreliable.", "The lowest plasmon is taken as the first energy at which ε₁ rises through zero with an ε₂ under 2, or under 5 if that zero is sharp. The strongest peak of energy loss can lie far higher. Over 8 eV ε₁ often grazes zero, so the plasmon can be many eV wide, and another zero could have counted. Its energy hasn't been tested against measurement."], "structure": {"origin_choice": 2, "cell": {"a": 10.539, "c": 7.005}, "sites": [["La", "4a", 0, 0.75, 0.125], ["Zn", "4b", 0, 0.25, 0.375], ["Zn", "32i", 0.1225, 0.0432, 0.176], ["Al", "8d", 0, 0, 0.5]], "relaxed_in": "r²SCAN", "starting_structure": "a calculated one from the Alexandria database"}, "values": {"unscreened_plasma_energy_of_free_electrons_eV": 3.75, "least_unscreened_plasma_energy_over_polarisations_eV": 3.39, "polarisation_of_plasmon_and_onset": "along c", "lowest_plasmon_eV": 12.99, "interband_onset_eV": null, "reflectance_percent": {"450 nm": 70, "550 nm": 70, "633 nm": 71, "650 nm": 71}, "permittivity_at_633_nm": {"ε1": -15, "ε2": 35}, "interband_ε2": {"0.5 eV": 153, "0.75 eV": 103, "1 eV": 61, "1.25 eV": 52, "1.5 eV": 50, "2 eV": 34, "3 eV": 18, "5 eV": 4.4}, "plasmonic_quality_−ε1/ε2_at_633_nm": 0.42, "colour_CIELAB": {"L*": 87, "a*": 0, "b*": 0, "C*": 0}, "sunlight_absorbed_by_an_opaque_piece_percent": 28, "daylight_through_a_10_nm_film_percent": 11, "width_of_hyperbolic_range_eV": 0.0, "absorption_of_a_small_sphere_in_water_um2_per_um3": {"400 to 700 nm": 8.7, "700 to 1350 nm": 2.7}, "mean_interband_ε2_from_800_to_2500_nm": 78}, "ground_state": {"method": "r²SCAN", "program": "dft", "energy_above_hull_meV_per_atom": 30, "magnetic_order": "none"}, "notes_on_the_results": {"notes": ["The free electrons' plasma energy is 3.75 eV (3.4 across c and 4.4 along c). The plasmon is given for light polarised along c, where the crystal conducts best. With the transitions between bands, the lowest plasmon lies at 12.99 eV, where that polarisation's ε₁ rises through zero and ε₂, with the free electrons' part, is 0.59.", "For light polarised along c, the ε₂ of the transitions between bands is already over 1 at 0.3 eV, the lowest energy that is looked at, so no onset is given. A clear window, in which it stays under 1 just above the plasmon, is looked for only where the plasmon lies under 5 eV.", "At 633 nm, depending on the polarisation, it reflects 70% across c and 73% along c, a contrast of 3 points.", "The absorption of a small sphere of it in water has no strong, clear peak between 0.5 and 5 eV, but rises to 67 μm² per μm³ by 5 eV. The sphere's plasmon needs ε₁ near −3.5 and a small ε₂.", "From 0.3 eV, the lowest energy that is looked at, to 0.57 eV, ε₁ is negative for one polarisation and positive for another. But to count as hyperbolic it has to be larger in size than ε₂ in both, and no such range is 0.05 eV wide. Within that stretch it comes nearest at 0.38 eV, where ε is 29 + 168i across c and −46 + 216i along c."]}, "run_times": {"this_property": ["r²SCAN single point with independent-particle optics (24 atoms, 160 k-points, 80-point k-mesh for the optics, 266 bands, k·p interpolation between the k-points): 4.9 min on 4 vCPUs (Intel Xeon)."]}}